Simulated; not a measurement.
{"formula": "BaIr2GeB", "space_group": "I4mm", "property": "orbital make-up of the electronic states", "method": {"name": "r²SCAN, with Löwdin's projections of the states", "program": "our DFT code", "known_error": "In our tests on 61 crystals, our DFT code and VASP agreed within 0.05 eV on a centre and 1 point on a share nine times in ten, but another choice of orbitals often changes a share by 10 to 60% of itself, and typically moves a centre by 0.1 eV, or by 0.3 for an early metal's d and 0.7 for a metal's p."}, "notes": ["Our DFT code projects the states on free atoms' orbitals, made orthogonal by Löwdin's method, and our own script averages over energy, so counts and shares are approximate.", "A shell's centre is the mean energy of the middle 80% of its filled states, over all its element's atoms, and its marks are the means around their 10% and 90% points. Its count includes its share of the bonds, so a formally empty shell has one too.", "Energies are from the Fermi level, and states are counted down to −12 eV, or −17 for Ba 5p, Ge 4s, Ge 4p and B 2p. A shell may have gaps between its marks, so its centre is a mean and needn't be a level. Weight in a distant band can pull a mark far out, and the centre too.", "Densities of states are of both spins, and are converged to about 5%, except beside narrow peaks and in dips. Those at the Fermi level are averaged over about 0.1 eV, so beside a steep edge they take in its tail.", "The rest of the states lies in shells that aren't named, such as most elements' outer s, or in no orbital, as between the atoms. Most metals' empty p shells aren't projected on, so their neighbours' counts and shares take in part of that weight.", "The empty d shell of Ba is projected on for the shares, and not for the counts.", "The d shell of Ba is wide enough to take in part of the neighbours' states, so its weight at the Fermi level can be too high.", "These states are calculated without spin–orbit coupling, which would split Ba 5p and Ir 5d."], "structure": {"cell": {"a": 4.029, "c": 12.04}, "sites": [["Ba", "2a", 0, 0, 0], ["Ir", "4b", 0, 0.5, 0.2328], ["Ge", "2a", 0, 0, 0.3495], ["B", "2a", 0, 0, 0.6789]], "relaxed_in": "r²SCAN", "starting_structure": "a calculated one from the Open Quantum Materials Database"}, "values": {"filled_shells": {"Ba 5p": {"electrons_per_atom": 6.0, "centre_eV": -13.76, "lower_mark_eV": -14.1, "upper_mark_eV": -12.9}, "Ir 5d": {"electrons_per_atom": 8.0, "centre_eV": -3.43, "lower_mark_eV": -6.4, "upper_mark_eV": -1.4}, "Ge 4s": {"electrons_per_atom": 1.6, "centre_eV": -9.03, "lower_mark_eV": -11.0, "upper_mark_eV": -3.0}, "Ge 4p": {"electrons_per_atom": 3.0, "centre_eV": -3.63, "lower_mark_eV": -6.9, "upper_mark_eV": -1.0}, "B 2p": {"electrons_per_atom": 2.6, "centre_eV": -4.13, "lower_mark_eV": -7.0, "upper_mark_eV": -1.3}}, "states_at_the_fermi_level_per_eV_per_atom": 0.54, "mean_states_per_eV_per_atom_in_ranges_from_the_fermi_level": {"−1.5 to 0 eV": 0.41, "−0.3 to 0 eV": 0.45, "0 to 0.3 eV": 0.43, "0 to 1.5 eV": 0.35}, "shares_at_the_fermi_level_percent": {"Ir 5d": 38, "Ba 5d": 25, "Ge 4p": 15, "B 2p": 10, "Ge 4s": 1, "the rest": 12}, "states_at_the_fermi_level_per_eV_per_atom_of_its_element": {"Ba 5d": 0.66, "Ir 5d": 0.51, "Ge 4s": 0.014, "Ge 4p": 0.41, "B 2p": 0.27}}, "ground_state": {"method": "r²SCAN", "program": "our DFT code", "energy_above_hull_meV_per_atom": 23, "magnetic_order": "none"}, "notes_on_the_results": {"notes": ["Within 1.5 eV of the Fermi level the density of states, per eV and atom and averaged over about 0.1 eV, is highest (1.08) at −1.45 eV. Within 1.5 eV of the Fermi level it is lowest (0.16) at −0.70 eV."]}, "run_times": {"this_property": ["Our DFT code, r²SCAN single point with density of states, 2 runs (5 atoms, 9×9×9 k-mesh, 17×17×17 k-mesh for the density of states): 67 s each on 4 vCPUs (Intel Xeon).", "Of these, the runs added for the analysis of the shells (methods run: r²SCAN) used 4.5 vCPU-minutes.", "Of these, the runs added for the analysis of the Fermi level (methods run: r²SCAN) used 4.5 vCPU-minutes.", "A calculation may also rest on runs that weren't added for it."]}}